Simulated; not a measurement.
{"formula": "NbO2", "space_group": "I4_1/amd", "property": "plasma frequency and Fermi velocity", "method": {"name": "r²SCAN", "program": "The DFT code and BoltzTraP2 26.3.1", "known_error": "In our tests on 28 metals, its plasma frequencies missed the measured ones by 13% in the median and were mostly too high, most of all in the magnets Fe and FeSn, at 1.7 and 2.6 times the measured."}, "notes": ["BoltzTraP2 interpolated the bands from 278 irreducible k-points. The sums over the Fermi surface are at 300 K, without spin–orbit coupling. The plasma frequency is Drude's, unscreened. All electrons are taken to have one mean free path λ, which isn't calculated. Correlations that make electrons heavier are left out."], "structure": {"origin_choice": 2, "cell": {"a": 4.015, "c": 8.799}, "sites": [["Nb", "4a", 0, 0.75, 0.125], ["O", "8e", 0, 0.25, 0.1191]], "relaxed_in": "r²SCAN", "starting_structure": "a calculated one from the Alexandria database"}, "values": {"plasma_frequency_eV": 5.04, "rms_fermi_velocity_1e5_m_per_s": 6.94, "resistivity_times_mean_free_path_1e-16_ohm_m2": 13.6, "lowest_plasma_frequency_eV": 2.05, "highest_plasma_frequency_eV": 6.0, "resistivity_times_mean_free_path_along_best_axis_1e-16_ohm_m2": 9.63, "resistivity_times_mean_free_path_along_worst_axis_1e-16_ohm_m2": 74.2}, "ground_state": {"method": "r²SCAN", "program": "dft", "energy_above_hull_meV_per_atom": 72, "magnetic_order": "none"}, "notes_on_the_results": {"notes": ["The plasma frequency is 6.00 eV in the ab plane and 2.05 along c, with a root mean square of 5.04. On their own k-mesh, these sums have 0.24 states per eV and atom at the Fermi level.", "The resistivity times λ is 9.63 × 10⁻¹⁶ Ω m² in the ab plane and 74.2 along c, with a harmonic mean of 13.6.", "The remaining notes are on the crystal's structure and ground state.", "The crystal lies 72 meV per atom above another structure of this formula, one from the Materials Project in space group I4_1/a."]}, "run_times": {"this_property": ["r²SCAN single point with band energies, 3 runs (6 atoms, 600 k-points): from 9 s (bands at 105 k-points) to 15 s (bands at 320 k-points) on 4 vCPUs (AMD EPYC), summing to 34 s.", "BoltzTraP2, band interpolation and Boltzmann transport, 2 runs (6 atoms, 4 bands): 7 s (105 irreducible k-points) and 8 s (278 irreducible k-points) on 4 vCPUs (AMD EPYC).", "Together these used 3.3 vCPU-minutes."]}}